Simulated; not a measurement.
{"step": "Si2H6* + I* → SiH3SiH2* + HI*", "face": "Ti₅Si₃(0001)", "about": "Part of a network of reactions for the thermal atomic layer deposition of Ti5Si3 on itself. The slab was cut from the crystal at rev-vdW-DF2's lattice (a = 7.444, c = 5.105 Å), and is 7.7 Å thick, with its lowest 53% of atoms held and Si and Ti outermost. In rev-vdW-DF2 it had the lowest surface energy of 13 endings of 3 low-index faces that aren't polar, each in its smallest cell, at chemical potentials midway between those of the film's equilibria with its two neighbouring solids. It's a magnet in rev-vdW-DF2, with up to 0.3 μB on an atom, and the learned potentials that proposed its structures take no spin. In rev-vdW-DF2's tests of this slab with Cl, CO and an adatom, a finer k-mesh than the energies' moved an energy of adsorption by up to 0.005 eV (0.2%), and more held layers by 0.08 eV (3.8%), where the percentages are of those energies' mean size. The moments lie in the slab's held underside, and the calculated crystal has none. They vary by a few μB a cell with the method and the k-mesh, at little cost in energy. r²SCAN+rVV10 would make the clean slab a stronger magnet, and 10 meV an atom lower than without spin, but that state isn't used.", "method": "Plane-wave PAW DFT in our DFT code. rev-vdW-DF2 made the structures and vibrations, from starts that learned potentials proposed, and r²SCAN+rVV10, optB88-vdW and RPBE are single points on those structures. optB88-vdW is close kin to rev-vdW-DF2, so their agreement shows little, and RPBE has no dispersion, so it binds large fragments too weakly. A star marks what is adsorbed. Each fragment is alone in its cell on a clean face, where a film that grows is crowded and rough. Energies are electronic, with no zero-point energy unless they say so. The slab is Ti54Si36, with its lowest 48 atoms held, in a cell of 1.44 nm² by 25 Å, with a dipole correction. Its k-mesh is 2×2 shifted for structures and 3×3 shifted for energies, which are extrapolated from a Gaussian smearing of 0.2 eV. Each energy had a search for lower electronic states. rev-vdW-DF2's also tested for a magnet, and the other methods have spin only where it found one. Reactants and products are each at their lowest found, and apart, from runs that aren't among those timed here. For a metal complex that any cycle doses, a whole silane, H2, O2, O3 and N2O, that is only among the forms in which it lands from the gas.", "search": "The learned potential PET-MAD began 36 scans and 80 guesses with the bonds half made, and refined the lowest.", "known_errors": ["Against 9 binding energies of H, O and small molecules on Ru, Rh and Ir, derived from measurements, the mean absolute error was 0.33 eV (29% of the mean size) in rev-vdW-DF2, 0.49 (43%) in r²SCAN+rVV10, 0.33 (29%) in optB88-vdW and 0.29 (25%) in RPBE. In rev-vdW-DF2, all of them were too strong. RPBE's error is mostly that of NH₃ and two alkanes, which it binds too weakly or not at all. In rev-vdW-DF2, 7 differences between them of over 0.2 eV (0.61 on average) were 25% off, and 100% had the right sign. So rev-vdW-DF2 missed our pass mark (0.2 eV and 25%, with differences under 50% off and 85% right in sign). Trends between faces are barely tested. No measured case had a halogen, a precursor or a large ligand, or was on Mo or a compound.", "A random 162 steps were searched again on PET-MAD alone, about three times as hard and from another seed. In rev-vdW-DF2 its top was over 0.1 eV lower (about 14% of a typical barrier) in 24, and that much higher in 11. Only 10 of the lower ones were converged saddles that lead to the products, and those were at most 0.5 eV lower.", "As a test of the program alone, VASP made r²SCAN+rVV10 single points on the same structures for 1099 steps of smaller fragments without spin. Its barriers differed from our DFT code's by a mean 0.004 eV (0.6% of their mean size), and by at most 0.03."], "outcome": "Its barrier is unknown, which doesn't show that the step is slow. The search with the potential found no path from these reactants to these products.", "reaction_energy_eV": {"rev-vdW-DF2": 2.01, "r²SCAN+rVV10": 2.17, "optB88-vdW": 2.07, "RPBE": 2.17, "range": "0.16 eV, 8% of their mean size (0.16 eV without RPBE)", "signs": "agree"}, "doubts": ["Some of these results are doubtful; see the notes after them."], "notes_on_the_results": {"doubts": ["Si2H6* has no spin in r²SCAN+rVV10, which would make the slab a stronger magnet. Its energy includes rev-vdW-DF2's change with spin less the clean slab's, of -0.02 eV.", "Si2H6* had the program's warning on its electronic state: unconfirmed state.", "I* has no spin in r²SCAN+rVV10, which would make the slab a stronger magnet. Its energy includes rev-vdW-DF2's change with spin less the clean slab's, of -0.03 eV.", "I* had the program's warning on its electronic state: unconfirmed state.", "HI* has no spin in r²SCAN+rVV10, which would make the slab a stronger magnet. Its energy includes rev-vdW-DF2's change with spin less the clean slab's, of -0.01 eV.", "HI* had the program's warning on its electronic state: unconfirmed state.", "SiH3SiH2* has no spin in r²SCAN+rVV10, which would make the slab a stronger magnet. Its energy includes rev-vdW-DF2's change with spin less the clean slab's, of -0.01 eV.", "SiH3SiH2* had the program's warning on its electronic state: unconfirmed state."]}, "run_times": ["a search for a fragment's poses with the learned potential PET-MAD (98 atoms): 432 s on 16 vCPUs (Intel Xeon).", "a search for a step's saddles with the learned potential PET-MAD (99 atoms): 5,342 s on 16 vCPUs (Intel Xeon)."]}